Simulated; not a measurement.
{"formula": "Ba3Ag2Zn4", "space_group": "C2/m", "property": "Bader charges", "method": {"name": "r²SCAN, with Bader's analysis of the density", "program": "our DFT code", "known_error": "In our tests on over 100 crystals, our DFT code's and VASP's mean charges of an element differed by 0.01 e in the median, and by about 0.3 e at most, in perchlorates, where our DFT code's match a calculation with all the electrons."}, "notes": ["Sites are numbered by element in the order of the structure's list, and are given only where an element's atoms differ by 0.05 e or more.", "A Bader charge is not an oxidation state: in a salt it's usually smaller, and in an alloy it also counts how the atoms share the space.", "Our own script averages the atoms' charges, and gives any maximum of the density on a bond between two like atoms of a non-metal or metalloid to those atoms.", "Electrons between the atoms, as in an electride, count as an atom's unless the density has a maximum there."], "values": {"mean_charges_e": {"Ba": 1.19, "Ag": -0.83, "Zn": -0.48}, "charges_of_unlike_sites_e": {"Zn1": -0.44, "Zn2": -0.52}, "mean_basin_volumes_Å3": {"Ba": 29.8, "Ag": 31.4, "Zn": 26.6}}, "structure": {"cell": {"a": 12.188, "b": 4.69, "c": 9.243, "beta": 101.76}, "sites": [["Ba", "2a", 0, 0, 0], ["Ba", "4i", 0.3311, 0, 0.333], ["Ag", "4i", 0.3891, 0, 0.7234], ["Zn", "4i", 0.052, 0, 0.3895], ["Zn", "4i", 0.2739, 0, 0.9486]], "relaxed_in": "r²SCAN", "starting_structure": "a calculated one from the Alexandria database"}, "ground_state": {"method": "r²SCAN", "program": "our DFT code", "energy_above_hull_meV_per_atom": 27, "magnetic_order": "none"}, "run_times": {"this_property": ["Our DFT code, r²SCAN single point with Bader charges (9 atoms, 384 k-points): 18 s on 16 vCPUs (AMD EPYC)."]}}